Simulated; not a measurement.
{"formula": "Ni2RhCu", "space_group": "I4/mmm", "property": "relaxed structure and formation energy", "method": {"name": "r²SCAN", "program": "dft", "known_error": "On magnetic metals in our tests, it missed measured formation enthalpies by 0.08 eV per atom and volumes by 2% on average. Its competing phases and elements may have used any of our builds. Put on one zero, their energies agreed within 0.13 meV per atom in nine of ten, but about one magnetic run in fifty ended in another state."}, "notes": ["A learned potential took the relaxation's first steps, and DFT finished it. No distortion of lower symmetry was looked for, except any that an order of spins or orbitals brings, so the crystal may be unstable against one.", "The hull is built from a list of measured and predicted phases of these elements, in the same method. Most of those were relaxed by a learned potential and then loosely by DFT, which in a few left the potential's cell as it was.", "In our tests the cohesive energies of 22 transition metals missed by 0.4 eV per atom on average, and a compound carries its elements' errors in proportion.", "The states at the Fermi level are averaged over about 0.1 eV.", "The formation energy is relative to ferromagnetic fcc Ni, fcc Rh and fcc Cu.", "Our list of phases has no other structure of this formula, so none was compared.", "The calculation leaves out spin–orbit coupling, which is strong on Rh, and can change or remove the moments, and with them the order and any gap.", "r²SCAN can give a metal moments that are too large, or that the real one lacks, and can choose the wrong order."], "values": {"formation_energy_eV_per_atom": 0.038, "energy_above_hull_meV_per_atom": 39, "cohesive_energy_eV_per_atom": 4.62, "band_gap_eV": 0.0, "states_at_fermi_level_per_eV_per_atom": 0.96, "unenhanced_sommerfeld_coefficient_mJ_per_K2_per_mol_of_atoms": 2.27, "density_g_per_cm3": 10.08, "volume_Å3_per_atom": 11.68, "magnetic_order": "ferromagnetic", "kind_of_order_is_decided_in_this_method": true, "net_moment_μB_per_formula_unit": 2.27, "dimensions_of_bonding": 3, "is_polar": false, "nearest_neighbours_Å": {"Ni–Ni": 2.54, "Rh–Cu": 2.54}, "neighbours": {"Ni": "4 Ni at 2.54 Å, 4 Rh at 2.55 Å and 4 Cu at 2.55 Å [cuboctahedron]", "Rh": "4 Cu at 2.54 Å and 8 Ni at 2.55 Å [cuboctahedron]", "Cu": "4 Rh at 2.54 Å and 8 Ni at 2.55 Å [cuboctahedron]"}, "shortest_distances_of_other_pairs_Å": {"Rh–Rh": 3.6, "Cu–Cu": 3.6}, "lowest_mixture_of_other_formulas": [{"formula": "Ni4Rh", "space_group": "I4/m", "share_of_atoms": 0.625, "formation_energy_eV_per_atom": -0.002, "structure_is_from": "Alexandria"}, {"formula": "Cu", "share_of_atoms": 0.25}, {"formula": "Rh", "share_of_atoms": 0.125}], "energy_above_that_mixture_meV_per_atom": 39}, "structure": {"cell": {"a": 3.598, "c": 7.221}, "sites": [["Ni", "4d", 0, 0.5, 0.25], ["Rh", "2a", 0, 0, 0], ["Cu", "2b", 0, 0, 0.5]], "relaxed_in": "r²SCAN", "before_relaxation": {"source": "a calculated one from the Alexandria database", "space_group": "I4/mmm", "cell": {"a": 3.641, "c": 7.306}, "sites": [["Ni", "4d", 0, 0.5, 0.25], ["Rh", "2a", 0, 0, 0], ["Cu", "2b", 0, 0, 0.5]]}}, "run_times": {"relaxation_and_ground_state": ["The learned potential PET-OMat, first guess at the structure, which DFT may not use (4 atoms): 8 s on 4 vCPUs (AMD EPYC).", "r²SCAN single point, 8 runs: from 6 s (4 atoms, 200 k-points, spin-polarised) to 19 s (8 atoms, 486 k-points, spin-polarised, light settings) on 4 vCPUs (AMD EPYC), summing to 88 s.", "r²SCAN single point, 4 runs (spin-polarised, light settings): from 11 s (8 atoms, 512 k-points) to 19 s (16 atoms, 256 k-points) on 16 vCPUs (AMD EPYC), summing to 64 s.", "r²SCAN relaxation (4 atoms, 800 k-points, spin-polarised, 4 steps): 14 s on 4 vCPUs (AMD EPYC).", "r²SCAN relaxation, 2 runs (spin-polarised, 5 steps): 14 s (4 atoms, 4,500 k-points) and 22 s (8 atoms, 384 k-points) on 16 vCPUs (AMD EPYC).", "r²SCAN single point, 2 runs (8 atoms, spin-polarised): 34 s (512 k-points, light settings) and 1.8 min (968 k-points) on 4 vCPUs (AMD EPYC).", "r²SCAN single point (8 atoms, 960 k-points, spin-polarised): 26 s on 16 vCPUs (AMD EPYC).", "r²SCAN relaxation, 2 runs (8 atoms, spin-polarised): 75 s (384 k-points, 6 steps) and 92 s (960 k-points, 5 steps) on 16 vCPUs (AMD EPYC).", "r²SCAN single point with band energies (4 atoms, 4,500 k-points, bands at 392 k-points, spin-polarised): 13 s on 16 vCPUs (AMD EPYC).", "Together these used 98 vCPU-minutes."]}}